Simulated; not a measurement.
{"formula": "Ca2Al", "space_group": "Pnma", "property": "orbital make-up of the electronic states", "method": {"name": "r²SCAN, with Löwdin's projections of the states", "program": "our DFT code", "known_error": "In our tests on 61 crystals, our DFT code and VASP agreed within 0.05 eV on a centre and 1 point on a share nine times in ten, but another choice of orbitals often changes a share by 10 to 60% of itself, and typically moves a centre by 0.1 eV, or by 0.3 for an early metal's d and 0.7 for a metal's p."}, "notes": ["Our DFT code projects the states on free atoms' orbitals, made orthogonal by Löwdin's method, and our own script averages over energy, so counts and shares are approximate.", "A shell's centre is the mean energy of the middle 80% of its filled states, over all its element's atoms, and its marks are the means around their 10% and 90% points. Its count includes its share of the bonds, so a formally empty shell has one too.", "Energies are from the Fermi level, and states are counted down to −17 eV. A shell may have gaps between its marks, so its centre is a mean and needn't be a level. Weight in a distant band can pull a mark far out, and the centre too.", "Densities of states are of both spins, and are converged to about 5%, except beside narrow peaks and in dips. Those at the Fermi level are averaged over about 0.1 eV, so beside a steep edge they take in its tail.", "The rest of the states lies in shells that aren't named, such as most elements' outer s, or in no orbital, as between the atoms. Most metals' empty p shells aren't projected on, so their neighbours' counts and shares take in part of that weight.", "The empty d shell of Ca is projected on for the shares, and not for the counts.", "The d shell of Ca is wide enough to take in part of the neighbours' states, so its weight at the Fermi level can be too high."], "structure": {"cell": {"a": 7.115, "b": 5.275, "c": 9.786}, "sites": [["Ca", "4c", 0.0343, 0.25, 0.2004], ["Ca", "4c", 0.1741, 0.25, 0.5667], ["Al", "4c", 0.2232, 0.25, 0.889]], "relaxed_in": "r²SCAN", "starting_structure": "a calculated one from the Alexandria database"}, "values": {"filled_shells": {"Al 3p": {"electrons_per_atom": 3.4, "centre_eV": -0.97, "lower_mark_eV": -2.2, "upper_mark_eV": -0.2}}, "states_at_the_fermi_level_per_eV_per_atom": 0.74, "mean_states_per_eV_per_atom_in_ranges_from_the_fermi_level": {"−1.5 to 0 eV": 0.76, "−0.3 to 0 eV": 1.01, "0 to 0.3 eV": 0.61, "0 to 1.5 eV": 0.59}, "shares_at_the_fermi_level_percent": {"Al 3p": 50, "Ca 3d": 44, "the rest": 7}, "states_at_the_fermi_level_per_eV_per_atom_of_its_element": {"Ca 3d": 0.48, "Al 3p": 1.1}}, "ground_state": {"method": "r²SCAN", "program": "our DFT code", "energy_above_hull_meV_per_atom": 36, "magnetic_order": "none"}, "notes_on_the_results": {"notes": ["Within 1.5 eV of the Fermi level the density of states, per eV and atom and averaged over about 0.1 eV, is highest (1.10) at −0.15 eV. It stays above half of that from −1.08 to +0.42 eV. Within 1.5 eV of the Fermi level it is lowest (0.22) at +0.70 eV."]}, "run_times": {"this_property": ["Our DFT code, r²SCAN single point with density of states, 2 runs (12 atoms, 140 k-points, 819-point k-mesh for the density of states): 23 to 28 s each on 16 vCPUs.", "Of these, the runs added for the analysis of the shells (methods run: r²SCAN) used 6.1 vCPU-minutes.", "Of these, the runs added for the analysis of the Fermi level (methods run: r²SCAN) used 7.5 vCPU-minutes.", "A calculation may also rest on runs that weren't added for it."]}}